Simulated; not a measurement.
{"formula": "MoMnCo", "space_group": "Imma", "property": "electric field gradients and quadrupole couplings", "method": {"name": "r²SCAN", "program": "dft", "known_error": "In our tests on 74 crystals, none a known magnet or with a U, 83 quadrupole couplings lay typically 10% from the measured ones, but small ones can be far off, and in four salts with nearly degenerate d orbitals Fe's Mössbauer splittings were mostly 1.6 to 3 times too large."}, "notes": ["The gradients are for atoms at rest. Vzz is the tensor's principal value of largest size. A coupling is the size of eQVzz/h, for the isotope's tabulated quadrupole moment Q (Stone, IAEA, INDC(NDS)-0833, 2021).", "The gradients are those of the magnetic state, whose order, uneven filling of the orbitals or slight distortion can give a site a gradient or an asymmetry that the structure's symmetry forbids. Where it makes a site's atoms differ, the largest is given. An NQR line leaves out the hyperfine field of that order, which would split it.", "The remaining notes are on the crystal's structure and ground state.", "r²SCAN puts the magnetic metals Cr, Fe and Co too low in energy beside many of their compounds, so one that has been made can seem unstable, most of all where that element is among its competing phases.", "r²SCAN can give a metal moments that are too large, or that the real one lacks, and can choose the wrong order."], "caution": "Some of these results are doubtful; see the notes after them.", "structure": {"cell": {"a": 4.69, "b": 4.795, "c": 6.69}, "sites": [["Mo", "4e", 0, 0.25, 0.6283], ["Mn", "4c", 0.25, 0.25, 0.25], ["Co", "4a", 0, 0, 0]], "relaxed_in": "r²SCAN", "starting_structure": "a calculated one from the Alexandria database"}, "values": {"sites": {"Mo": {"Vzz_1e21_V_per_m2": -2.49, "asymmetry": 0.64, "isotope": "95Mo", "quadrupole_coupling_size_MHz": 1.32, "highest_NQR_line_MHz": 0.371}, "Mn": {"Vzz_1e21_V_per_m2": 2.04, "asymmetry": 0.38, "isotope": "55Mn", "quadrupole_coupling_size_MHz": 16.3, "highest_NQR_line_MHz": 4.76}, "Co": {"Vzz_1e21_V_per_m2": 2.06, "asymmetry": 0.18, "Vzz_axis": "at 30° to its shortest bond (to Mn)", "isotope": "59Co", "quadrupole_coupling_size_MHz": 20.9, "highest_NQR_line_MHz": 4.47}}}, "ground_state": {"method": "r²SCAN", "program": "dft", "energy_above_hull_meV_per_atom": 199, "magnetic_order": "antiferromagnetic"}, "notes_on_the_results": {"notes": ["By Löwdin's projections, Co's d orbitals hold 7.83 electrons, and dxy + dx²−y² − (dxz + dyz)/2 − dz² is +0.07, with z along the axis of Vzz. These counts move charge from anions to cations, so they compare only between sites with like neighbours, and to about 0.03 electron. A positive imbalance makes Vzz more positive, but uneven p orbitals, which aren't counted, often outweigh it.", "At Mo and Mn, a coarser mesh of k-points may change the gradient by up to a quarter, or by 0.04 × 10²¹ V/m² where it is small."]}, "run_times": {"this_property": ["r²SCAN single point with electric field gradients, 2 runs (6 atoms, spin-polarised): 1.9 min (14×14×14 k-mesh) and 2.5 min (5,184 k-points) on 16 vCPUs (AMD EPYC).", "r²SCAN single point (6 atoms, 1,152 k-points, spin-polarised): 50 s on 16 vCPUs (AMD EPYC).", "Together these used 82 vCPU-minutes."]}}